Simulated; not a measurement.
{"formula": "SrMn(PO4)2", "space_group": "P-3", "property": "lattice thermal conductivity", "of": {"temperature_K": 300}, "method": {"name": "the phonons' Boltzmann equation with three-phonon, four-phonon and isotope scattering but none by spins, and wave-like tunnelling between branches, on forces from r²SCAN+U", "program": "The DFT code, phono3py 4.13 and FourPhonon 1.3, with our own scripts for the force constants", "known_error": "In our test of r²SCAN near 300 K on 44 crystals that are bonded in three dimensions, it lay typically 13% above single crystals' measured values and 50% above polycrystals', and one in ten was off by a factor of 2. None of those was a metal or a magnet, or held hydrogen."}, "notes": ["The crystal is taken as perfectly ordered, and any mixing of its elements on one kind of site, as in a solid solution, would usually lower the conductivity, and greatly if their masses differ widely.", "The conductivity is a mean over directions, for the perfect lattice as it is at 0 K, whether or not that survives to this temperature.", "The force constants were fitted to the forces in 118 randomly displaced supercells, with Born charges found by perturbation theory with PBEsol+U, on the crystal as relaxed in that, with a U of 3.9 eV on Mn.", "The forces are those of the ferromagnetic state that was calculated, at 0 K. Heat that the spins carry is left out, and so is their scattering of phonons. That scattering would lower the lattice's part, above all where the spins are disordered. In our test at 300 K, MnF₂, MnO and MnTe, and NiO and Fe₂O₃ with a U, came out at 0.7 to 1.4 times their measured conductivities, but Cr₂O₃ at 3.4 times.", "The strongest bonds set the cubic forces' share, which says little of a loosely held atom.", "The carriers' medians are weighted by the heat that each mode carries, and that of the free path needn't be the product of the other two. These medians follow whichever modes still carry the heat, so more scattering can raise them.", "The carriers' speed along a direction is only its part that way, and the figures that name no direction are of the mean.", "Branches are counted from the lowest at each wavevector.", "The phonons' mesh has 847 wavevectors, and a listed mode's share of the heat is that of all its equivalent wavevectors together. The modes nearest Γ also stand for the longer waves that the mesh misses, so their shares, and those of the lowest frequencies, depend on the mesh. The four-phonon rates are sampled at random, so the lifetime and share of a mode that is scattered mostly that way can be far off.", "Tunnelling between branches is in the conductivity, and is left out of the shares of the heat and of the medians.", "An element's sites are numbered in the order in which the structure lists them.", "The heat capacity and the diffusivity too are the vibrations' alone.", "Wavevectors q are in the reciprocal axes of the conventional cell.", "The remaining notes are on the crystal's structure and ground state.", "In our tests on oxides, the gap in r²SCAN with a U missed measured ones by 0.5 eV on average, and was about as often too wide as too narrow.", "r²SCAN+U can choose the wrong magnetic order, or give one to a crystal that really has none."], "caution": "The crystal's structure or ground state is in some doubt; see the notes after the results.", "structure": {"cell": {"a": 4.75, "c": 7.247}, "sites": [["Sr", "1a", 0, 0, 0], ["Mn", "1b", 0, 0, 0.5], ["P", "2d", "1/3", "2/3", 0.2756], ["O", "2d", "1/3", "2/3", 0.067], ["O", "6g", 0.0504, 0.3358, 0.3415]], "relaxed_in": "r²SCAN+U (U = 1.7 eV on Mn)", "starting_structure": "a calculated one from the Alexandria database"}, "values": {"conductivity_W_per_m_K": 2.8, "conductivity_by_axis_W_per_m_K": {"a": 3.3, "b": 3.3, "c": 1.7}, "isotopically_pure_conductivity_W_per_m_K": 2.8, "conductivity_in_100_nm_grains_W_per_m_K": 2.5, "conductivity_by_axis_within_one_100_nm_grain_W_per_m_K": {"a": 3.0, "b": 3.0, "c": 1.5}, "frequency_below_which_heat_is_carried_in_100_nm_grains_cm-1": {"50%": 141, "90%": 444}, "percent_of_heat_by_the_lowest_three_branches_in_100_nm_grains": 38, "lattice_thermal_diffusivity_mm2_per_s": 1.2, "isochoric_heat_capacity_MJ_per_m3_K": 2.31, "heat_carriers": {"median_free_path_nm": 2.8, "median_speed_km_per_s": 2.8, "median_lifetime_ps": 1.1, "percent_of_heat_capacity_that_carries_half_the_heat": 5.5}, "heat_carriers_along_the_best_direction": {"median_speed_km_per_s": 2.2, "median_lifetime_ps": 1.1, "percent_of_heat_capacity_that_carries_half_the_heat": 3.5}, "heat_carriers_along_the_worst_direction": {"median_speed_km_per_s": 2.0, "median_lifetime_ps": 1.9, "percent_of_heat_capacity_that_carries_half_the_heat": 0.92}, "frequency_below_which_heat_is_carried_cm-1": {"50%": 120, "90%": 436}, "percent_of_heat_by_frequency_cm-1": {"0 to 50": 24, "50 to 100": 22, "100 to 150": 12, "150 to 200": 7, "200 to 250": 7, "250 to 300": 4, "300 to 350": 6, "350 to 400": 3, "400 to 450": 6, "450 to 500": 4, "over 500": 5}, "percent_of_heat_by_branch": {"1": 15, "2": 14, "3": 15, "4": 3, "5": 4, "6": 3, "7 to 36": 45}, "modes_that_carry_the_most_heat": [{"branch": 3, "at": "q = (1/11, 0, 0)", "equivalent_wavevectors": 6, "frequency_cm-1": 44, "speed_km_per_s": 5.7, "lifetime_ps": 11, "percent_of_heat": 6.1}, {"branch": 2, "at": "q = (1/11, 0, 0)", "equivalent_wavevectors": 6, "frequency_cm-1": 30, "speed_km_per_s": 3.8, "lifetime_ps": 14, "percent_of_heat": 3.3}, {"branch": 1, "at": "q = (1/11, 0, 0)", "equivalent_wavevectors": 6, "frequency_cm-1": 26, "speed_km_per_s": 3.7, "lifetime_ps": 9.7, "percent_of_heat": 2.1}, {"branch": 3, "at": "q = (0, 0, 1/7)", "equivalent_wavevectors": 2, "frequency_cm-1": 32, "speed_km_per_s": 4.7, "lifetime_ps": 15, "percent_of_heat": 1.7}, {"branch": 3, "at": "q = (0, 1/11, 1/7)", "equivalent_wavevectors": 6, "frequency_cm-1": 55, "speed_km_per_s": 5.2, "lifetime_ps": 4.5, "percent_of_heat": 1.7}, {"branch": 2, "at": "q = (0, 1/11, 1/7)", "equivalent_wavevectors": 6, "frequency_cm-1": 40, "speed_km_per_s": 3.8, "lifetime_ps": 8.3, "percent_of_heat": 1.6}, {"branch": 3, "at": "q = (1/11, 0, 1/7)", "equivalent_wavevectors": 6, "frequency_cm-1": 58, "speed_km_per_s": 5.4, "lifetime_ps": 3.7, "percent_of_heat": 1.5}, {"branch": 2, "at": "q = (1/11, 0, 1/7)", "equivalent_wavevectors": 6, "frequency_cm-1": 36, "speed_km_per_s": 3.4, "lifetime_ps": 8.8, "percent_of_heat": 1.4}], "heat_capacity_weighted_anharmonic_linewidth_percent_of_frequency": 3.4, "cubic_forces_at_classical_thermal_displacements_percent_of_harmonic": 14, "four_phonon_percent_of_heat_carrying_phonons_scattering": 17, "tunnelling_percent_of_conductivity": 15}, "ground_state": {"method": "r²SCAN+U", "program": "dft", "energy_above_hull_meV_per_atom": 16, "magnetic_order": "ferromagnetic", "kind_of_order_is_decided_in_this_method": false}, "notes_on_the_results": {"notes": ["The conductivity would be 20% higher without four-phonon scattering, and 1% lower in the relaxation-time approximation.", "Our own correction for the longest sound waves, which phono3py's mesh samples poorly, gives 8% of the conductivity.", "The grains' walls are taken to scatter every phonon. The conductivity in grains includes 0.43 W/(m K) of tunnelling, which was calculated again with the walls' scattering added to the modes' widths. The values by axis within one grain include tunnelling.", "Tunnelling isn't calculated again for the mean values without four-phonon scattering and with one isotope of each element, but is held at 0.43 W/(m K).", "By the fitted force constants, the lowest optical mode at Γ is 90 cm⁻¹, moving the atoms mostly perpendicular to c, with 72% of its kinetic energy on Sr and 15% on O (14% on O2); and the lowest mode of the waves that double the cell, at A, is 68 cm⁻¹, moving the atoms mostly perpendicular to c, with 52% of its kinetic energy on O (50% on O2), 26% on Mn and 22% on P. A mode can be low because its atoms are heavy, so these shares needn't show which atom is held most loosely.", "A separate calculation of its harmonic spectrum, by frozen waves, found no imaginary mode at its own wavevectors.", "The remaining notes are on the crystal's structure and ground state.", "The crystal lies 16 meV per atom above another structure of this formula, one from OQMD in space group C2/m.", "The magnetic order is undecided, since the lowest states are too close to rank with confidence."]}, "run_times": {"this_property": ["Drawing of randomly displaced supercells: 2 s on 4 vCPUs (Intel Xeon).", "r²SCAN+U single point, 114 runs (spin-polarised): from 6 s (36 atoms, 9 k-points) to 43 s (60 atoms, 12 k-points) on 16 vCPUs, summing to 29 min.", "r²SCAN+U single point, 8 runs (36 atoms, spin-polarised): from 22 s (6 k-points) to 43 s (2×2×2 k-mesh) on 4 vCPUs (Intel Xeon), summing to 4.4 min.", "PBEsol+U single point, 2 runs (12 atoms, spin-polarised): 17 s (81 k-points) and 32 s (294 k-points) on 4 vCPUs (Intel Xeon).", "PBEsol+U relaxation (12 atoms, 81 k-points, spin-polarised, 7 steps): 20 s on 4 vCPUs (Intel Xeon).", "PBEsol+U single point with band energies, 2 runs (12 atoms, 294 k-points, spin-polarised): 9 s (bands at 52 k-points) and 17 s (bands at 91 k-points) on 16 vCPUs (Intel Xeon).", "PBEsol+U single point with band energies (12 atoms, 294 k-points, bands at 22 k-points, spin-polarised): 34 s on 4 vCPUs (Intel Xeon).", "PBEsol+U DFPT permittivity and Born charges with their ground state (12 atoms, 150 k-points, further k-points of its own for the field's response, spin-polarised): 40 s on 16 vCPUs (Intel Xeon).", "phono3py and FourPhonon, phonon Boltzmann transport with three-phonon scattering and randomly sampled four-phonon processes, after a fit of force constants to given forces (12 atoms, 847 three-phonon q-points): 4.7 min on 16 vCPUs (Intel Xeon).", "Together these used 9.7 vCPU-hours."]}}